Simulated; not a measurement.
{"formula": "PtSiSb", "space_group": "P2_1/c", "property": "band gap", "method": {"name": "HSE06, without phonons or spin–orbit coupling, but for the values that name the coupling", "program": "dft", "known_error": "In our tests on nine compounds of Pd, Pt or Ir without moments, none an oxide, fluoride or chloride, HSE06 missed the measured gap by 0.3 eV on average, either way."}, "notes": ["HSE06's band edges were sought on its k-mesh, at points where the ground state's bands lie at or near their edges, and where its own levels pointed to a narrower gap. So a place that symmetry doesn't fix is usually taken from those bands, and is only rough.", "The change that spin–orbit coupling makes to the gap is from HSE06 made self-consistent with it.", "Coordinates of k are in the reciprocal axes of the conventional cell."], "caution": "The crystal's structure or ground state is in some doubt; see the notes after the results.", "values": {"band_gap_eV": 0.34, "gap_type": "indirect", "valence_top_at": "near k = (0.43, 0, −0.31)", "conduction_bottom_at": "near k = (0.23, 0.48, 0.22)", "least_direct_gap_eV": 0.67, "least_direct_gap_at": "zone-boundary point k = (0.5, 0.5, −0.5)", "band_gap_with_spin_orbit_eV": 0.38, "least_direct_gap_with_spin_orbit_eV": 0.68}, "structure": {"cell": {"a": 6.414, "b": 6.357, "c": 6.422, "beta": 115.39}, "sites": [["Pt", "4e", 0.212, 0.0159, 0.211], ["Si", "4e", 0.151, 0.1398, 0.8311], ["Sb", "4e", 0.3385, 0.6217, 0.1473]], "relaxed_in": "r²SCAN", "starting_structure": "a calculated one from the Alexandria database"}, "ground_state": {"method": "r²SCAN", "program": "dft", "energy_above_hull_meV_per_atom": 9, "band_gap_eV": 0.18, "band_gap_with_spin_orbit_eV": 0.21, "magnetic_order": "none"}, "notes_on_the_results": {"notes": ["The coupling changes the ground state's gap by at most a third, and on average narrows its direct gaps by under a third of the least one, so the bands are taken not to be inverted by it.", "The remaining notes are on the crystal's structure and ground state.", "The crystal lies 9 meV per atom above another structure of this formula, a measured one (COD 1536208) in space group Pbca."]}, "run_times": {"this_property": ["HSE06 single point with band energies, 6 runs (12 atoms): from 17 s (3×3×3 k-mesh, bands at 9 k-points) to 35 s (72 k-points, bands at 8 k-points) on 16 vCPUs (AMD EPYC), summing to 2.3 min.", "HSE06+SOC single point with band energies, 2 runs (12 atoms, 40 k-points): 1.9 min (bands at 5 k-points) and 2.0 min (bands at 4 k-points) on 32 vCPUs (AMD EPYC).", "Together these used 2.7 vCPU-hours."]}}